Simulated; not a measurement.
{"formula": "HgGa2S4", "space_group": "I-4", "property": "relaxed structure and ground state", "method": {"name": "BEEF-vdW", "program": "VASP 6.6.1", "in_general": "The crystal is relaxed with density functional theory in VASP, a plane-wave PAW code, using BEEF-vdW, a nonlocal van der Waals functional that was trained on molecules, solids and surfaces, with spin. DFT starts from a learned potential's guess (PET-MAD or PET-OMat) where that lies near the starting structure, and from the starting structure too where the guess goes far. A few collinear magnetic orders are tried wherever a moment survives, and the relaxation keeps the starting symmetry unless such an order lowers it. All this is at 0 K, for perfectly ordered crystals, without zero-point energy, spin–orbit coupling or a Hubbard U. VASP gives the energies, forces and stresses, and our own optimiser moves the atoms and the cell, with the stress corrected for the finite cutoff."}, "values": {"volume_Å3_per_atom": 24.11, "density_g_per_cm3": 4.61, "formation_energy_eV_per_atom": -0.524, "band_gap_eV": 1.59, "least_direct_gap_eV": 1.59, "magnetic_order": "none"}, "structure": {"cell": {"a": 5.688, "c": 10.433}, "sites": [["Hg", "2a", 0, 0, 0], ["Ga", "2b", 0, 0, 0.5], ["Ga", "2c", 0, 0.5, 0.25], ["S", "8g", 0.2303, 0.2253, 0.6368]], "relaxed_in": "BEEF-vdW", "starting_structure": "a measured one from the Crystallography Open Database", "before_relaxation": {"space_group": "I-4", "cell": {"a": 5.511, "c": 10.239}, "sites": [["Hg", "2a", 0, 0, 0], ["Ga", "2b", 0, 0, 0.5], ["Ga", "2c", 0, 0.5, 0.25], ["S", "8g", 0.2282, 0.2325, 0.6374]]}}, "measured": ["Measured at an unlisted temperature: a = 5.511 Å and c = 10.239 Å (Schwer and Krämer, Zeitschrift für Kristallographie 190, 103, 1990; COD 8104319). The relaxed volume is 8.6% larger. In the measured cell, the relaxed fractional coordinates put every atom within 0.05 Å of its measured place."], "notes_on_the_results": {"notes": ["Relaxed HgGa₂S₄: space group I-4, 7 atoms in the primitive cell, 24.11 Å³ per atom, 4.61 g/cm³", "Neighbours: Hg has 4 S at 2.61 Å [HgS₄ tetrahedron, angles 107 to 114°]. Ga1 has 4 S at 2.32 Å [GaS₄ tetrahedron, angles 104 to 112°]. Ga2 has 4 S at 2.32 Å [GaS₄ tetrahedron, angles 105 to 119°]. S has 2 Ga at 2.32 Å (112° apart) and 1 Hg at 2.61 Å. The shortest Hg–Ga distance is 3.86 Å and Ga–Ga 3.86 Å.", "Formation energy: −0.524 eV per atom, from fcc Hg (space group Fm-3m, not its usual form; BEEF-vdW hardly binds mercury, so this is a much expanded insulator, and not the metal), α-Ga (space group Cmce) and orthorhombic S₈ (space group Fddd).", "Magnetism: no moments survive from a start with parallel spins.", "Band gap (BEEF-vdW): 1.59 eV, direct, at Γ."]}, "run_times": {"this_calculation": ["VASP, BEEF-vdW single point, 2 runs (7 atoms): 43 s (32 k-points, spin-polarised, light settings) and 56 s (128 k-points) on 16 vCPUs (AMD EPYC).", "The learned potential PET-OMat, finite-difference Hessian to precondition DFT's relaxation (7 atoms): 12 s on 4 vCPUs (Intel Xeon).", "VASP, BEEF-vdW relaxation (7 atoms, 32 k-points, 3 steps): 57 s on 16 vCPUs (Intel Xeon).", "VASP, BEEF-vdW single point with band energies (7 atoms, 4×4×4 k-mesh, bands at 80 k-points): 77 s on 16 vCPUs (AMD EPYC).", "Together these used 63 vCPU-minutes."]}}